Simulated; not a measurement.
{"formula": "NiFe2O4", "space_group": "Imma", "property": "the optical frequencies, with the atoms that move in each", "method": {"name": "lattice dynamics at Γ, starting from the crystal as relaxed in optB86b-vdW", "program": "VASP 6.6.1", "run_in": "optB86b-vdW", "as_run": ["VASP calculated the vibrations at Γ from displacements in optB86b-vdW, for the relaxed crystal, in its magnetic order."], "in_general": "The harmonic frequencies at the zone centre of the primitive cell are calculated in the ground state's own method and magnetic order, for a metal or an insulator. They leave out the longitudinal shift, anharmonicity and the rest of the zone, so they can't show that a crystal is stable. Against 15 or more crystals' measurements, r²SCAN's and HSE06's highest frequency was typically 2 or 3% off, more if soft. Our DFT code gives the force constants, or VASP the forces on displaced atoms, from which our own scripts take them. The scripts impose the crystal's symmetry and the acoustic sum rule, and find the modes.", "caveats": ["The ground state's runs didn't search the filling of the open d or f shell, so a state of lower energy, perhaps with a gap, may have been missed.", "The real crystal is a cubic inverse spinel, with Ni and Fe mixed on the octahedral sites. This is an ordered model of it, in Imma, whose a and b axes lie at 45° to the cube's."]}, "notes": ["VASP calculated the vibrations at Γ from displacements in optB86b-vdW, for the relaxed crystal, in its magnetic order."], "structure": {"cell": {"a": 5.841, "b": 5.89, "c": 8.227}, "sites": [["Ni", "4a", 0, 0, 0], ["Fe", "4c", 0.25, 0.25, 0.25], ["Fe", "4e", 0, 0.25, 0.6242], ["O", "8h", 0, 0.011, 0.2478], ["O", "8i", 0.2396, 0.25, 0.007]], "relaxed_in": "optB86b-vdW", "starting_structure": "a calculated one from the Materials Project"}, "values": {"lowest_optical_vibration_at_Γ_in_cm⁻¹": 101, "highest_vibration_at_Γ_without_the_longitudinal_shift_in_cm⁻¹": 614}, "notes_on_the_results": {"notes": ["Optical vibrations at Γ in cm⁻¹, each with the element that has the largest share of its kinetic energy: 101 (87% Fe), 115 (95% Fe), 123 (50% Ni), 125 (73% Fe), 152 (67% Ni), 183 (85% Ni), 186 (58% Fe), 192 (77% Fe), 193 (49% Fe), 195 (77% Fe), 200 (76% Fe), 276 (100% O), 281 (71% O), 288 (99% O), 293 (51% Fe), 300 (99% O), 303 (99% O), 304 (100% O), 314 (57% Fe), 317 (82% Fe), 333 (69% Fe), 355 (71% O), 358 (69% O), 369 (86% O), 371 (86% O), 382 (80% O), 403 (91% O), 415 (91% O), 418 (90% O), 431 (98% O), 439 (98% O), 539 (87% O), 550 (84% O), 552 (86% O), 552 (86% O), 553 (86% O), 555 (88% O), 604 (100% O), 614 (96% O).", "Each element's frequency in cm⁻¹, if one of its atoms moved in every primitive cell, all in step, with the other atoms held, as a root mean square over sites and directions: Ni 237, Fe 254 and O 419. The root mean square of all the frequencies at Γ, with the three acoustic ones as zero, is 356 cm⁻¹."]}, "run_times": {"this_calculation": ["VASP, optB86b-vdW forces in one displaced cell for Γ phonons, 20 runs (14 atoms, 576 k-points, spin-polarised): 12 to 67 min each on 16 vCPUs, summing to 12 h."]}}